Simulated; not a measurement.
{"formula": "Sr2AgZnF8", "space_group": "P-1", "property": "magnetic ground state among collinear orders", "method": {"name": "r²SCAN", "program": "dft", "known_error": "On insulators without a U in our tests, it told rightly whether a magnet has a net moment or is an antiferromagnet in 124 of 135, missed measured ordered moments by 0.4 μB on average, and gave an order to 9 of 22 that really have none. Its competing phases and elements may have used one too. Put on one zero, their energies agreed within 0.13 meV per atom in nine of ten, but about one magnetic run in fifty ended in another state."}, "notes": ["The moments are spins alone, and a site's is that within a sphere whose radius is about 0.4 of its atom's shortest bond.", "A label such as F2 counts that element's sites, in the structure's order."], "caution": "Some of these results are doubtful; see the notes after them.", "values": {"magnetic_order": "ferromagnetic", "kind_of_order_is_decided_in_this_method": false, "net_moment_μB_per_formula_unit": 1.0, "magnetisation_T": 0.065, "site_moments_μB": {"Ag": 0.58, "F2": 0.1, "F4": 0.1}, "list_of_orders": [{"order": "spins opposed in none of the Ag–Ag pairs at 4.10 Å, all at 5.47 Å and none at 8.12 Å", "energy_meV_per_magnetic_atom": -0.3}, {"order": "spins opposed in none of the Ag–Ag pairs at 4.10 Å, all at 5.47 Å and all at 8.12 Å", "energy_meV_per_magnetic_atom": -0.2}, {"order": "spins opposed in none of the Ag–Ag pairs at 4.10 Å, none at 5.47 Å and all at 8.12 Å", "energy_meV_per_magnetic_atom": 0.0}, {"order": "parallel spins", "energy_meV_per_magnetic_atom": 0}, {"order": "spins opposed in all of the Ag–Ag pairs at 4.10 Å, none at 5.47 Å and all at 8.12 Å", "energy_meV_per_magnetic_atom": 0.7}]}, "structure": {"cell": {"a": 4.097, "b": 5.474, "c": 8.124, "alpha": 82.49, "beta": 88.67, "gamma": 82.14}, "sites": [["Ag", "1a", 0, 0, 0], ["Sr", "2i", 0.4995, 0.4957, 0.2561], ["Zn", "1b", 0, 0, 0.5], ["F", "2i", 0.0534, 0.2351, 0.3015], ["F", "2i", 0.0553, 0.2362, 0.7769], ["F", "2i", 0.4086, 0.7732, 0.4719], ["F", "2i", 0.4328, 0.7561, 0.9762]], "relaxed_in": "r²SCAN", "starting_structure": "a calculated one from the Alexandria database"}, "ground_state": {"method": "r²SCAN", "program": "dft", "energy_above_hull_meV_per_atom": 61}, "notes_on_the_results": {"notes": ["By their coarse meshes of k-points, the list's energies can be several meV off.", "The magnetic order is undecided, since the lowest states are too close to rank with confidence. One of them has opposed spins and no net moment, and the values are for another.", "No state is clearly lower than this one, of those found from nine collinear starts. The list's distances and energies, per Ag, are from rougher runs with fewer k-points, on the structure relaxed from parallel spins. With the full k-points, and relaxed only where that promised a gain, the best other state lies 0.3 meV per Ag lower. That is so slight that parallel spins are shown by convention. The gap depends on the order: in r²SCAN and on the same k-points, another state, with opposed spins and no net moment, has a gap that is 0.08 eV wider. The list leaves out further states, from +0.8 up.", "Without a U, the gap in r²SCAN of a compound with moments on an open d shell can be several times too narrow."]}}